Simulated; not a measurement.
{"formula": "Mg2V3O8", "space_group": "P6_3mc", "property": "lattice thermal conductivity", "of": {"temperature_K": 300}, "method": {"name": "harmonic phonons by finite displacements in r²SCAN+U", "program": "Our DFT code for the forces and phonopy 4.13 for the interpolation, with our own scripts for the force constants and sums", "known_error": "In our tests of r²SCAN, 11 of 136 crystals with a measured structure had an imaginary mode, and in 7 crystals whose lowest mode was at 20i to 73i cm⁻¹, VASP's lay within 9 cm⁻¹ of it."}, "notes": ["The remaining notes are on the crystal's structure and ground state.", "r²SCAN+U can choose the wrong magnetic order, or give one to a crystal that really has none.", "A U can give moments to a compound with one d electron that really has none, as it does the metal SrVO₃, and VO₂, whose ions really pair."], "caution": "Some of these results are doubtful; see the notes after them.", "structure": {"cell": {"a": 5.808, "c": 9.378}, "sites": [["Mg", "2b", "1/3", "2/3", 0], ["Mg", "2b", "1/3", "2/3", 0.4034], ["V", "6c", 0.1617, 0.8383, 0.6792], ["O", "2a", 0, 0, 0.067], ["O", "2b", "1/3", "2/3", 0.7903], ["O", "6c", 0.1641, 0.8359, 0.2765], ["O", "6c", 0.4823, 0.5177, 0.5597]], "relaxed_in": "r²SCAN+U (U = 1 eV on V)", "starting_structure": "a calculated one from the Materials Project"}, "values": {"conductivity_W_per_m_K": null}, "ground_state": {"method": "r²SCAN+U", "program": "our DFT code", "energy_above_hull_meV_per_atom": 53, "magnetic_order": "ferromagnetic", "kind_of_order_is_decided_in_this_method": false}, "notes_on_the_results": {"notes": ["No conductivity was calculated, since the Boltzmann equation needs every phonon to be real.", "There are imaginary modes at 4 of the 4 wavevectors that were calculated. The lowest calculated mode is 536i cm⁻¹ at Γ. It has 96% of its kinetic energy on O, and moves the atoms mostly perpendicular to c. O moves furthest. So the crystal, as calculated, would distort at 0 K.", "In a magnet with a gap, an imaginary mode of over half the spectrum's highest frequency may mean that the electrons' calculated state is itself unstable, or nearly so, to another order of charges or orbitals. Its size may then be far off, and it needn't show that the real crystal distorts.", "The remaining notes are on the crystal's structure and ground state.", "Another structure of this formula, one from the Materials Project in space group P31c, lies 10 meV per atom below the crystal.", "The magnetic order is undecided, since the lowest states are too close to rank with confidence."]}, "run_times": {"this_property": ["Our DFT code, r²SCAN+U single point, 78 runs (spin-polarised): from 37 s (26 atoms, 288 k-points) to 15 min (52 atoms, 144 k-points) on 16 vCPUs (AMD EPYC), summing to 7.9 h.", "Our DFT code, PBEsol+U single point, 3 runs (26 atoms, spin-polarised): from 17 s (48 k-points) to 42 s (192 k-points) on 4 vCPUs, summing to 79 s.", "Our DFT code, PBEsol+U single point (26 atoms, 196 k-points, spin-polarised): 3 s on one H100 GPU.", "Our DFT code, PBEsol+U search for the lowest filling of the orbitals (26 atoms, 18 k-points, spin-polarised, light settings): 64 s on 4 vCPUs (AMD EPYC 9R45).", "Our DFT code, PBEsol+U relaxation (26 atoms, 75 k-points, spin-polarised, 5 steps): 28 s on 4 vCPUs (AMD EPYC 9R45).", "Our DFT code, PBEsol+U single point with band energies (26 atoms, 196 k-points, bands at 63 k-points, spin-polarised): 1.8 min on 4 vCPUs (Intel Xeon Platinum 8488C).", "Our DFT code, PBEsol+U single point with band energies (26 atoms, 196 k-points, bands at 16 k-points, spin-polarised): 32 s on 16 vCPUs (AMD EPYC).", "Our DFT code, PBEsol+U DFPT permittivity and Born charges with their ground state (26 atoms, 108 k-points, 160-point k-mesh for the field's response in a reduced basis, spin-polarised): 4.9 min on 16 vCPUs (AMD EPYC).", "phonopy, phonon spectrum and thermal properties from given force constants (26 atoms): 6 s on 4 vCPUs (AMD EPYC).", "phonopy, phonon density of states from given force constants (26 atoms): 3 s on 4 vCPUs (AMD EPYC).", "Together these used 128 vCPU-hours and 3 s of an H100."]}}